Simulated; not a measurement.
{"formula": "Sr(SH)2·2H2O", "space_group": "C2/m", "property": "spin–orbit splittings at the band edges", "method": {"name": "r²SCAN with spin–orbit coupling", "program": "dft", "known_error": "In our tests on 11 semiconductors with no atom heavier than tellurium, r²SCAN's split-off energies were typically 5% under the measured ones (in Carrier and Wei, arXiv:cond-mat/0403409), while its gaps are usually too narrow, and its spin splittings have had only one test against measurement (Sakano et al., arXiv:1205.3005)."}, "notes": ["The bands, and so the gap, were made self-consistent with spin–orbit coupling, with no atom moved.", "The crystal has an inversion, which with time reversal keeps every level twofold, so no band's spins are split.", "Coordinates of k are in the reciprocal axes of the conventional cell.", "The remaining notes are on the crystal's structure and ground state.", "The gap in r²SCAN+rVV10 is typically 20 to 30% too narrow, by our tests."], "values": {"r²SCAN_gap_without_the_coupling_eV": 4.31, "r²SCAN_gap_with_the_coupling_eV": 4.31, "valence_top_at": "zone-boundary point k = (0, 0, 0.5)", "conduction_bottom_at": "Γ", "valence_spin_splitting_meV": 0, "valence_spin_splitting_coefficient_α_eV_Å": 0, "conduction_spin_splitting_meV": 0, "conduction_spin_splitting_coefficient_α_eV_Å": 0}, "structure": {"cell": {"a": 11.5, "b": 4.629, "c": 5.824, "beta": 114.69}, "sites": [["Sr", "2a", 0, 0, 0], ["O", "4i", 0.1533, 0, 0.4696], ["H", "4i", 0.5015, 0, 0.3306], ["H", "8j", 0.1601, 0.1659, 0.5786], ["S", "4i", 0.3795, 0, 0.1543]], "relaxed_in": "r²SCAN+rVV10", "starting_structure": "a calculated one from the Alexandria database"}, "ground_state": {"method": "r²SCAN+rVV10", "program": "dft", "energy_above_hull_meV_per_atom": 24, "magnetic_order": "none"}, "notes_on_the_results": {"notes": ["Without the coupling, neither edge is a threefold level that lies clear of the other bands, so no split-off energy is given."]}, "run_times": {"this_property": ["r²SCAN single point, 2 runs (11 atoms): 8 s (60 k-points) and 8 s (315 k-points) on 4 vCPUs.", "r²SCAN single point with band energies, 2 runs (11 atoms, 60 k-points): 7 s (bands at 20 k-points) and 12 s (bands at 113 k-points) on 4 vCPUs (Intel Xeon).", "r²SCAN+SOC single point with band energies (11 atoms, 60 k-points, with a search for the band edges over many further k-points): 11 s on 16 vCPUs (Intel Xeon).", "Together these used 5.3 vCPU-minutes."]}}